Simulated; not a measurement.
{"formula": "Y8CoAu2", "space_group": "C2/m", "property": "a calculation that gave no result", "of": {"calculation": "a Mössbauer calculation", "settings": {"element": "Au"}}, "method": {"name": "a Mössbauer calculation, for the crystal as relaxed in r²SCAN", "program": "dft"}, "notes": ["The remaining notes are on the crystal's structure and ground state.", "r²SCAN puts the magnetic metals Cr, Fe and Co too low in energy beside many of their compounds, so one that has been made can seem unstable, most of all where that element is among its competing phases.", "r²SCAN can give a metal moments that are too large, or that the real one lacks, and can choose the wrong order."], "caution": "The crystal's structure or ground state is in some doubt; see the notes after the results.", "structure": {"cell": {"a": 17.503, "b": 5.155, "c": 6.79, "beta": 106.5}, "sites": [["Y", "4i", 0.09, 0, 0.4396], ["Y", "4i", 0.1617, 0, 0.9671], ["Y", "4i", 0.2997, 0, 0.6886], ["Y", "4i", 0.47, 0, 0.2101], ["Co", "2a", 0, 0, 0], ["Au", "4i", 0.3129, 0, 0.2798]], "relaxed_in": "r²SCAN", "starting_structure": "a guess, made by putting other elements into a known structure and scaling its cell"}, "ground_state": {"method": "r²SCAN", "program": "dft", "energy_above_hull_meV_per_atom": 41, "magnetic_order": "antiferromagnetic", "kind_of_order_is_decided_in_this_method": false}, "notes_on_the_results": {"notes": ["The electrons settled in another state when they were calculated again.", "The remaining notes are on the crystal's structure and ground state.", "The magnetic order is undecided, since the lowest states are too close to rank with confidence."]}, "run_times": {"this_calculation": ["r²SCAN single point with electric field gradients, 4 runs (22 atoms, spin-polarised, 800 eV cutoff): from 9.4 min (168 k-points) to 40 min (336 k-points) on 16 vCPUs (AMD EPYC), summing to 71 min."]}}